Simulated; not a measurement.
{"formula": "Ba2AgSn3", "space_group": "Fmmm", "property": "optical response and colour of a metal", "method": {"name": "r²SCAN", "program": "dft", "known_error": "In our tests on 21 metals, its reflectance near 633 nm missed the measured one by 4 percentage points in the median, but by 19 to 28 in copper, TiN and AuAl₂, and in an earlier test by 38 in VN."}, "notes": ["The spectrum is that of independent particles, without local fields or spin–orbit coupling. The free electrons' damping isn't calculated, but taken as 0.1 eV. The transitions between bands are smeared by 0.1 eV, and their lifetimes, which would smooth peaks and dips, are left out.", "A reflectance is a flat surface's at normal incidence, and the colour is that of its mirror reflection in daylight. They and ε are means over polarisations. The film is free-standing and has that mean ε, and the sunlight is AM1.5G. The sphere is far smaller than the wavelength, and a value for a range is a mean over photon energy. The dip is the lowest clear local minimum from 390 to 750 nm, and its place is only rough."], "caution": "Some of these results are doubtful; see the notes after them.", "structure": {"cell": {"a": 9.663, "b": 10.158, "c": 16.687}, "sites": [["Ba", "8f", 0.25, 0.25, 0.25], ["Ba", "8h", 0, 0.2444, 0], ["Ag", "8i", 0, 0, 0.3332], ["Sn", "8i", 0, 0, 0.1695], ["Sn", "16n", 0.2438, 0, 0.4152]], "relaxed_in": "r²SCAN", "starting_structure": "a calculated one from the Open Quantum Materials Database"}, "values": {"unscreened_plasma_energy_of_free_electrons_eV": null, "polarisation_of_plasmon_and_onset": "none, as they are those of the mean ε", "lowest_plasmon_eV": null, "interband_onset_eV": null, "reflectance_percent": {"450 nm": 41, "550 nm": 47, "633 nm": 48, "650 nm": 47}, "permittivity_at_633_nm": {"ε1": 4.4, "ε2": 19}, "dip_in_reflectance": {"wavelength_nm": 460, "reflectance_percent": 40}, "interband_ε2": {"0.5 eV": 21, "0.75 eV": 18, "1 eV": 18, "1.25 eV": 13, "1.5 eV": 19, "2 eV": 19, "3 eV": 13, "5 eV": 5.6}, "colour_CIELAB": {"L*": 74, "a*": 1, "b*": 6, "C*": 6}, "sunlight_absorbed_by_an_opaque_piece_percent": 55, "daylight_through_a_10_nm_film_percent": 30, "width_of_hyperbolic_range_eV": 0.0, "absorption_of_a_small_sphere_in_water_um2_per_um3": {"400 to 700 nm": 14, "700 to 1350 nm": 4.7}, "mean_interband_ε2_from_800_to_2500_nm": 18}, "ground_state": {"method": "r²SCAN", "program": "dft", "energy_above_hull_meV_per_atom": 0, "magnetic_order": "none"}, "notes_on_the_results": {"notes": ["In this method it is a semimetal, whose few free carriers depend on how the Fermi level is smeared. Their plasma energy comes out about 1.3 eV (1.6 along a, 1.0 along b and 1.1 along c), which is too rough to count as a value, and the plasmon gets none either.", "Up to 8 eV, the mean ε₂ of the transitions between bands has local peaks of 22 at 0.6 eV and 20 at 1.7 eV. It is already over 1 at 0.3 eV, the lowest energy that is looked at, so no onset is given.", "At 633 nm, by axis, ε is 1.7 + 25i along a, 9.2 + 6.8i along b and 2.4 + 26i along c. Depending on the polarisation, it reflects 56% along a, 32% along b and 56% along c, a contrast of 24 points.", "The absorption of a small sphere of it in water has no strong, clear peak between 0.5 and 5 eV, but rises to 86 μm² per μm³ by 5 eV. The sphere's plasmon needs ε₁ near −3.5 and a small ε₂.", "From 2.82 eV to 5.27 eV, ε₁ is negative for one polarisation and positive for another, and that is the widest of several such stretches. But to count as hyperbolic it has to be larger in size than ε₂ in both, and no such range is 0.05 eV wide. Within that stretch it comes nearest at 4.48 eV, where ε is −4.1 + 6.8i along a, 4.1 + 7.8i along b and −4.0 + 6.0i along c."]}, "run_times": {"this_property": ["r²SCAN single point with independent-particle optics (12 atoms, 147 k-points, 212 bands, k·p interpolation between the k-points): 3.3 min on 4 vCPUs (AMD EPYC)."]}}